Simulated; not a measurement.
{"formula": "Cu2GeTe3", "space_group": "Imm2", "property": "core-level shift in X-ray photoemission", "of": {"line": "Te 3d", "reference": "NiTe₂, in space group 164"}, "method": {"name": "r²SCAN without spin–orbit coupling, with a core electron lifted to the Fermi level on one atom in a supercell of 48 atoms, and the valence electrons relaxed (ΔSCF). Our own script subtracts the reference crystal's result", "program": "VASP 6.6.1", "known_error": "In our tests on 43 lines of metals it missed the measured shifts by 0.3 eV on average, and Pd's and Pt's in intermetallics were about 0.6 too high."}, "notes": ["The sites of Te are numbered as the structure lists them, and a value without a site is the mean over its atoms.", "A positive shift is a higher binding energy than the reference's. The initial-state part is from the level's depth in the ground state, and the screening part is positive where the hole is screened less well than in the reference. Satellites, vibrations and surfaces are left out.", "The level's depth is from the crystal's own cell, and the screening part from two runs of the supercell with the same settings, with the hole and without. There the hole's atom is a species of its own, and the others may have softer PAW files.", "The reference was calculated at its measured structure.", "The remaining notes are on the crystal's structure and ground state.", "r²SCAN+rVV10 puts Cu's and Ag's filled d levels too high, so such a compound's gap is typically 0.6 to 1.1 eV too narrow, and can close."], "values": {"binding_energy_from_the_fermi_level_eV": 572.97, "binding_energy_shift_eV": 0.35, "initial_state_part_eV": -0.14, "screening_part_eV": 0.49, "binding_energy_from_the_fermi_level_by_site_eV": {"Te1": 573.17, "Te2": 572.87}, "binding_energy_shift_by_site_eV": {"Te1": 0.55, "Te2": 0.25}, "initial_state_part_by_site_eV": {"Te1": 0.19, "Te2": -0.31}, "screening_part_by_site_eV": {"Te1": 0.36, "Te2": 0.56}, "counted_from": "the Fermi level", "reference_counted_from": "the Fermi level"}, "structure": {"cell": {"a": 4.27, "b": 12.586, "c": 5.89}, "sites": [["Cu", "4d", 0, 0.3325, 0], ["Ge", "2a", 0, 0, 0.0246], ["Te", "2b", 0, 0.5, 0.2435], ["Te", "4d", 0, 0.173, 0.2672]], "relaxed_in": "r²SCAN+rVV10", "starting_structure": "a calculated one from the Materials Project"}, "ground_state": {"method": "r²SCAN+rVV10", "program": "our DFT code", "energy_above_hull_meV_per_atom": 15, "magnetic_order": "none"}, "run_times": {"this_property": ["VASP, r²SCAN ground state with its core levels, 2 runs: 87 s (3 atoms, 3,757 k-points) and 5.7 min (6 atoms, 560 k-points) on 16 vCPUs (AMD EPYC).", "VASP, r²SCAN ΔSCF core-level binding energy from a ground state and a core-hole run, 3 runs: from 7.2 min to 11 min (both of those: 48 atoms, 3×3×3 k-mesh) on 16 vCPUs (Intel Xeon), summing to 28 min.", "Together these used 9.4 vCPU-hours.", "Its runs, timed or not, include those on its reference."]}}